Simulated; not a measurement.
{"formula": "Mn6RuRh", "space_group": "P4/mmm", "property": "magnetic moments under pressure", "method": {"name": "r²SCAN, from cells of slightly less and more volume with the shape and atoms relaxed, at 0 K", "program": "dft", "known_error": "In our tests of r²SCAN on three strongly magnetic metals, the net moment's fall with pressure was within 12% of the measured one in two of them, but three times too small in YFe₂, and in 29 crystals whose d ln m/d ln V was 1 or more, another meta-GGA found no magnetic order in half, and typically differed by a factor of two in the rest."}, "notes": ["r²SCAN can give V, Cr or Mn moments that are too large, or that the real metal lacks, and may then make it far too soft. In one test, on ten metals in which a third or more of the atoms were of those elements and had at least 1 μB, three bulk moduli were 24 to 43% below the measured ones, and the rest within 18%.", "The remaining notes are on the crystal's structure and ground state.", "r²SCAN can give a metal moments that are too large, or that the real one lacks, and can choose the wrong order.", "r²SCAN's large moments on Mn made several metals' volumes over 5% too large in our tests."], "structure": {"cell": {"a": 5.616, "c": 3.549}, "sites": [["Mn", "2e", 0, 0.5, 0.5], ["Mn", "4j", 0.2499, 0.2499, 0], ["Ru", "1b", 0, 0, 0.5], ["Rh", "1d", 0.5, 0.5, 0.5]], "relaxed_in": "r²SCAN", "starting_structure": "a calculated one from the Alexandria database"}, "values": {"log_moment_slope_with_log_volume": 0.72, "hydrostatic_bulk_modulus_GPa": 120}, "ground_state": {"method": "r²SCAN", "program": "dft", "energy_above_hull_meV_per_atom": 6, "magnetic_order": "ferrimagnetic"}, "notes_on_the_results": {"notes": ["With 2% less and more volume (steps of 0.02 in ln V), and the shape and atoms relaxed, in the same magnetic order, the pressure changes by +2.46 and −2.33 GPa, which is a bulk modulus of 120 GPa. Each 1% of volume changes a by 0.42% and c by 0.17%.", "The integral of the spin density's size, which is 3.05 μB per atom, changes by −1.50% when squeezed and by +1.37% when stretched, so d ln m/d ln V is 0.72. The net moment changes by −0.135 and +0.112 μB per formula unit."]}, "run_times": {"this_property": ["r²SCAN relaxation in a fixed cell, 7 runs (8 atoms, 784 k-points, spin-polarised): from 12 s (1 step) to 20 s (3 steps) on 16 vCPUs (AMD EPYC), summing to 1.8 min."]}}